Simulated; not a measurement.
{"formula": "CaFeO3", "space_group": "Pnma", "property": "magnetic moments under pressure", "method": {"name": "r²SCAN+U (U = 2.5 eV on Fe), from cells of slightly less and more volume with the shape and atoms relaxed, at 0 K", "program": "dft", "known_error": "In our tests of r²SCAN on three strongly magnetic metals, the net moment's fall with pressure was within 12% of the measured one in two of them, but three times too small in YFe₂, and in 29 crystals whose d ln m/d ln V was 1 or more, another meta-GGA found no magnetic order in half, and typically differed by a factor of two in the rest."}, "notes": ["The remaining notes are on the crystal's structure and ground state.", "The measured crystal that matches it was made under high pressure, and may be only metastable at normal pressure.", "r²SCAN+U can choose the wrong magnetic order, or give one to a crystal that really has none."], "caution": "Some of these results are doubtful; see the notes after them.", "structure": {"cell": {"a": 5.363, "b": 7.522, "c": 5.313}, "sites": [["Ca", "4c", 0.0399, 0.25, 0.4922], ["Fe", "4a", 0, 0, 0], ["O", "4c", 0.4864, 0.25, 0.5696], ["O", "8d", 0.2129, 0.5365, 0.7128]], "relaxed_in": "r²SCAN+U (U = 2.5 eV on Fe)", "starting_structure": "a measured one from the Crystallography Open Database"}, "values": {"log_moment_slope_with_log_volume": 0.23, "hydrostatic_bulk_modulus_GPa": 171}, "ground_state": {"method": "r²SCAN+U", "program": "dft", "energy_above_hull_meV_per_atom": 0, "magnetic_order": "ferromagnetic"}, "notes_on_the_results": {"notes": ["With 2% less and more volume (steps of 0.02 in ln V), and the shape and atoms relaxed, in the same magnetic order, the pressure changes by +3.58 and −3.27 GPa, which is a bulk modulus of 171 GPa. Each 1% of volume changes a by 0.37%, b by 0.32% and c by 0.31%.", "The integral of the spin density's size, which is 0.85 μB per atom, changes by −0.45% when squeezed and by +0.46% when stretched, so d ln m/d ln V is 0.23. The net moment doesn't change.", "Its elastic constants didn't settle whether the structure is mechanically stable, and these results are for it with its symmetry kept.", "The remaining notes are on the crystal's structure and ground state.", "The crystal comes out as a metal with its U, which suits insulators: a U favours moments, and an order of charges or orbitals that would open a gap can be missed."]}, "run_times": {"this_property": ["r²SCAN+U relaxation in a fixed cell, 6 runs (20 atoms, 420 k-points, spin-polarised): from 31 s (1 step) to 66 s (4 steps) on 16 vCPUs (AMD EPYC), summing to 4.7 min."]}}